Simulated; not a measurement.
{"material": "amorphous SiO₂/largely crystalline HfO₂ with an oxide layer of Lu, at 3.6×10¹⁴ cations/cm²", "family": "thinner and thicker dipole layers between amorphous silica and largely crystalline hafnia", "design": {"dopant": "Lu", "codopant": null, "share": 50, "cations": 4}, "added_cations_1e14_per_cm2": {"Lu": 3.63}, "method": "Learned potentials made this structure. NEP89 quenched the two films, and PET-MAD relaxed them, and then, with every mass set to 25 u, melted the middle of the stack at 5000 K, held it at 3200 K for 4.5 ps, cooled it to 1400 K in 9 ps and then to 100 K, and relaxed it. r²SCAN at 500 eV (PAW, Γ point, dipole correction) then relaxed it for up to 12 steps, towards 0.12 eV/Å. Atoms tagged 0 stayed where the potentials put them, and those tagged 2 moved as one body. The undoped stacks' and crystalline oxides' values were calculated beforehand in the DFT code, with the same PAW files. A threshold shift is the vacuum step of a blank, which is the same stack with a layer of HfO₂, less this stack's. The blank's layer has as many cations as this one. What HSE06 adds to the blank is taken from a blank with eight. No cell was tested for whether bonds still join the silica to the hafnia.", "check_against_measurements": "At this dose the method failed its check. With La, Al and Y, mean shifts from the blank were 0.165 V off, where predicting no shift gives 0.166, though the three came out in the measured order. From the stack with no layer, which wasn't the check's zero, they were 0.05 V off. The measured values were interpolated or scaled from other doses, and the other elements and quantities are unchecked at this one. No measured shift was compared for Lu.", "limits": "There is no silicon channel, gate metal or fixed charge, and the layer was put at the interface by hand. The potentials have no explicit long-range electrostatics. PET-MAD's energies favour large dipoles more than r²SCAN's do, so it probably exaggerates differences between layers. The slab's free faces can set its gap. The melt's height is fixed by an assumed volume for each oxide, which the added thickness mostly repeats.", "note": "This is one small glass. Its step scatters from glass to glass by 0.6 to 1.2 V, depending on the layer, so only the mean of many is a prediction. A state's shares are as the DFT code divides it among the atoms, and another division would give other shares.", "zero_of_the_shifts": "The blank only adds HfO₂ to HfO₂, which should shift nothing, yet its vacuum step lies 0.21 ± 0.05 V from that of the stack with no layer, for an unknown cause. So the zero of these shifts is unsure by about that much, and those from the blank were mostly more negative than the measured ones. This layer's mean shift is negative from the blank and positive from the stack with no layer, so the calculation doesn't show which way it moves a threshold.", "threshold_shift_of_all_cells_V": {"mean": -0.047, "standard_error": 0.087, "cells": 128, "mean_from_the_stack_with_no_layer": 0.166}, "r2SCAN": {"vacuum_step_hafnia_less_silica_eV": -2.649, "slab_gap_eV": 3.511, "highest_filled_state_shares": {"O": 0.9, "Si": 0.04, "Hf": 0.0, "Lu": 0.06}, "lowest_empty_state_shares": {"O": 0.4, "Si": 0.0, "Hf": 0.6, "Lu": 0.0}, "threshold_shift_V": 0.862, "largest_force_left_eV_per_angstrom": 1.067, "dopants": {"Lu": {"effective_coordination_number": 4.48, "oxygen_bond_angstrom": 2.158, "share_of_its_oxygens_on_Si": 0.63, "share_of_its_oxygens_on_Hf": 0.58}}, "Si_O_Si_bridges": 39, "oxygens_on_one_Si": 18, "O_O_bonds": 0}, "structure_from_the_learned_potentials": {"cell_angstrom": [10.5, 10.5, 28.0], "elements": "O O O O O Si Si O Si Si Si Si O O O O O O Si O O O Si O Si Si O Si Si O O O O O O Si O O O O Si O O O O Si Si Si O O O Si Si Si O O O O O O O Si O O O Si O O Si Si O O Hf O O O Hf Hf O O O O Hf O O Hf O O Hf O Hf O O O Hf O O O O O Hf Hf O O O O O O O Hf O O O O O O O Hf Hf Hf Hf O O O O O Hf O O Hf Hf O O Hf Hf O O Hf Hf O Hf Hf O O O Lu O Lu O O O Lu O Lu", "tags": "0001110111010010110000111011001110100011000101001010110000100111100011111221121121211121112222111222211222222112111211222111222222121121121112211111111111", "positions_angstrom": [[0.65, 7.372, 8.737], [7.923, 1.244, 8.966], [8.606, 9.774, 5.953], [1.752, 9.155, 16.669], [6.666, 6.86, 15.316], [7.918, 6.536, 10.098], [7.054, 9.508, 6.395], [6.724, 6.315, 11.229], [8.568, 3.791, 9.516], [5.334, 5.639, 11.847], [3.577, 5.791, 7.328], [0.345, 6.965, 13.778], [9.646, 9.429, 8.26], [1.666, 3.479, 5.401], [8.86, 7.829, 10.263], [0.365, 2.667, 7.499], [8.779, 0.722, 11.631], [1.942, 4.934, 11.166], [6.63, 6.561, 7.131], [2.725, 1.775, 7.022], [2.504, 6.864, 6.728], [7.392, 6.573, 8.575], [1.725, 10.474, 15.619], [1.157, 1.711, 11.583], [4.708, 3.075, 13.3], [6.426, 0.661, 8.703], [5.738, 0.476, 10.127], [5.424, 5.84, 15.636], [10.016, 9.482, 6.692], [9.395, 3.806, 5.628], [9.736, 2.714, 9.96], [8.655, 1.233, 17.028], [5.021, 10.3, 12.579], [0.58, 0.2, 6.509], [4.831, 2.301, 11.866], [1.262, 1.297, 7.512], [8.175, 3.65, 7.941], [7.003, 2.709, 5.702], [7.474, 3.074, 10.557], [4.45, 6.875, 12.509], [0.353, 3.848, 6.352], [1.536, 0.612, 8.94], [5.041, 6.431, 7.419], [3.257, 0.47, 10.776], [3.737, 4.37, 6.582], [3.57, 7.298, 13.822], [5.783, 1.675, 6.011], [3.136, 2.977, 6.017], [5.378, 2.059, 14.418], [4.432, 2.27, 5.284], [0.181, 5.411, 13.434], [7.929, 3.869, 6.354], [3.03, 4.528, 10.085], [2.104, 1.481, 10.258], [6.676, 9.743, 7.968], [6.801, 7.912, 6.226], [5.627, 1.62, 7.645], [6.175, 0.134, 5.569], [5.55, 4.528, 13.07], [0.434, 5.36, 6.969], [0.163, 8.031, 6.276], [10.192, 8.474, 9.494], [0.497, 9.238, 10.622], [4.534, 4.896, 10.655], [8.512, 6.504, 17.3], [0.928, 6.899, 7.182], [2.892, 5.455, 8.759], [7.207, 5.324, 6.244], [4.726, 0.776, 11.34], [8.471, 1.719, 10.444], [2.787, 2.914, 9.772], [1.483, 3.575, 16.988], [10.236, 2.558, 17.463], [1.555, 0.093, 20.703], [10.3, 8.198, 22.714], [6.743, 6.507, 19.07], [6.824, 7.794, 17.453], [3.303, 1.509, 21.187], [3.215, 9.202, 18.847], [10.325, 1.21, 19.062], [6.804, 0.14, 22.658], [3.194, 0.687, 15.538], [10.301, 6.758, 21.19], [9.858, 8.145, 13.12], [3.15, 3.394, 13.637], [8.585, 5.023, 18.617], [5.051, 7.872, 20.9], [5.045, 1.49, 17.185], [1.481, 10.302, 18.653], [5.072, 9.065, 17.092], [5.052, 9.346, 22.288], [8.563, 5.344, 20.704], [3.302, 0.14, 22.66], [8.549, 7.87, 20.902], [3.136, 2.256, 17.093], [3.1, 1.265, 18.865], [0.775, 10.446, 14.384], [6.798, 8.198, 22.716], [5.052, 2.624, 20.896], [6.803, 5.389, 22.659], [5.052, 4.095, 22.287], [1.625, 5.079, 18.534], [8.499, 8.903, 16.815], [10.305, 5.389, 22.664], [3.302, 5.39, 22.661], [3.303, 8.2, 22.714], [8.563, 0.092, 20.704], [1.554, 5.342, 20.704], [10.304, 0.138, 22.661], [10.245, 7.583, 17.281], [10.359, 3.926, 18.937], [8.552, 2.621, 20.901], [3.34, 6.462, 19.048], [10.32, 9.174, 18.62], [1.647, 6.593, 17.179], [1.551, 7.871, 20.903], [6.899, 9.811, 14.711], [5.095, 10.448, 14.494], [3.3, 6.76, 21.189], [6.8, 6.76, 21.19], [1.552, 9.345, 22.289], [1.955, 7.328, 13.654], [5.68, 4.38, 16.272], [3.529, 3.93, 18.318], [5.057, 0.097, 20.703], [10.304, 2.948, 22.711], [8.552, 9.344, 22.289], [6.8, 2.95, 22.713], [1.555, 2.621, 20.9], [1.554, 4.094, 22.288], [8.538, 10.405, 18.51], [3.304, 2.949, 22.713], [6.861, 9.237, 18.844], [3.331, 7.839, 17.406], [6.801, 1.511, 21.188], [10.377, 6.415, 19.014], [5.015, 6.555, 17.162], [8.556, 4.094, 22.288], [5.153, 10.488, 18.575], [10.232, 7.262, 15.318], [5.148, 5.071, 18.634], [10.304, 1.508, 21.187], [5.053, 5.345, 20.702], [6.789, 3.935, 18.7], [4.0, 6.116, 14.922], [1.324, 3.792, 12.663], [3.962, 8.673, 14.584], [6.893, 2.612, 16.954], [6.851, 1.201, 19.009], [8.905, 5.251, 10.078], [1.23, 1.037, 16.9], [8.255, 8.266, 14.61], [8.758, 3.798, 16.949], [0.042, 10.283, 12.28]]}, "structure_after_r2SCAN": {"cell_angstrom": [10.5, 10.5, 28.0], "elements": "O O O O O Si Si O Si Si Si Si O O O O O O Si O O O Si O Si Si O Si Si O O O O O O Si O O O O Si O O O O Si Si Si O O O Si Si Si O O O O O O O Si O O O Si O O Si Si O O Hf O O O Hf Hf O O O O Hf O O Hf O O Hf O Hf O O O Hf O O O O O Hf Hf O O O O O O O Hf O O O O O O O Hf Hf Hf Hf O O O O O Hf O O Hf Hf O O Hf Hf O O Hf Hf O Hf Hf O O O Lu O Lu O O O Lu O Lu", "tags": "0001110111010010110000111011001110100011000101001010110000100111100011111221121121211121112222111222211222222112111211222111222222121121121112211111111111", "positions_angstrom": [[0.65, 7.372, 8.737], [7.923, 1.244, 8.966], [8.606, 9.774, 5.953], [1.945, 9.019, 16.112], [6.83, 6.581, 14.603], [8.08, 6.523, 10.012], [7.054, 9.508, 6.395], [6.999, 6.202, 11.221], [8.68, 3.815, 9.467], [5.568, 5.53, 11.62], [3.577, 5.791, 7.328], [0.572, 6.819, 13.308], [9.646, 9.429, 8.26], [1.666, 3.479, 5.401], [8.896, 7.879, 10.202], [0.365, 2.667, 7.499], [8.76, 0.775, 11.594], [2.564, 4.75, 11.396], [6.63, 6.561, 7.131], [2.725, 1.775, 7.022], [2.504, 6.864, 6.728], [7.392, 6.573, 8.575], [1.927, 10.326, 15.109], [1.318, 1.807, 11.552], [5.12, 2.918, 13.366], [6.426, 0.661, 8.703], [5.771, 0.541, 10.156], [5.589, 5.593, 14.949], [10.016, 9.482, 6.692], [9.395, 3.806, 5.628], [9.79, 2.679, 9.899], [8.926, 1.053, 16.413], [5.011, 10.223, 12.567], [0.58, 0.2, 6.509], [4.696, 2.255, 11.932], [1.262, 1.297, 7.512], [8.175, 3.65, 7.941], [7.003, 2.709, 5.702], [7.57, 3.172, 10.554], [4.668, 6.784, 12.171], [0.353, 3.848, 6.352], [1.536, 0.612, 8.94], [5.041, 6.431, 7.419], [3.28, 0.414, 10.721], [3.737, 4.37, 6.582], [3.711, 7.126, 13.436], [5.783, 1.675, 6.011], [3.136, 2.977, 6.017], [6.105, 1.942, 14.158], [4.432, 2.27, 5.284], [0.463, 5.219, 13.163], [7.929, 3.869, 6.354], [3.292, 4.454, 10.002], [2.204, 1.494, 10.178], [6.676, 9.743, 7.968], [6.801, 7.912, 6.226], [5.627, 1.62, 7.645], [6.175, 0.134, 5.569], [5.712, 4.492, 13.004], [0.434, 5.36, 6.969], [0.163, 8.031, 6.276], [10.23, 8.492, 9.452], [0.616, 9.26, 10.503], [4.89, 4.763, 10.373], [8.741, 6.346, 16.653], [0.928, 6.899, 7.182], [2.892, 5.455, 8.759], [7.207, 5.324, 6.244], [4.719, 0.703, 11.353], [8.48, 1.771, 10.402], [2.92, 2.884, 9.648], [1.66, 3.478, 16.29], [10.469, 2.407, 16.862], [1.816, -0.115, 20.064], [10.56, 7.99, 22.074], [6.99, 6.313, 18.439], [7.07, 7.648, 16.875], [3.563, 1.302, 20.548], [3.51, 8.98, 18.154], [10.59, 1.062, 18.443], [7.064, -0.068, 22.019], [3.392, 0.444, 14.894], [10.561, 6.55, 20.551], [10.032, 7.859, 12.591], [3.684, 3.106, 14.188], [8.787, 4.841, 17.959], [5.312, 7.665, 20.26], [5.273, 1.214, 16.418], [1.827, 10.19, 18.034], [5.405, 9.02, 16.413], [5.312, 9.138, 21.649], [8.823, 5.136, 20.065], [3.562, -0.068, 22.02], [8.809, 7.662, 20.263], [3.381, 2.259, 16.196], [3.451, 1.068, 18.238], [0.888, 10.316, 13.979], [7.058, 7.991, 22.077], [5.312, 2.416, 20.257], [7.064, 5.181, 22.02], [5.312, 3.888, 21.648], [1.886, 4.921, 17.887], [8.762, 8.741, 16.296], [10.565, 5.181, 22.024], [3.562, 5.183, 22.022], [3.563, 7.992, 22.075], [8.823, -0.115, 20.065], [1.815, 5.135, 20.065], [10.564, -0.07, 22.022], [10.48, 7.47, 16.768], [10.592, 3.774, 18.312], [8.813, 2.414, 20.262], [3.609, 6.25, 18.395], [10.616, 9.056, 18.062], [1.889, 6.466, 16.582], [1.812, 7.663, 20.264], [7.196, 9.536, 14.281], [5.402, 10.164, 14.477], [3.561, 6.553, 20.55], [7.06, 6.552, 20.551], [1.813, 9.138, 21.65], [2.141, 7.259, 13.132], [5.832, 4.206, 15.759], [3.744, 3.75, 17.635], [5.317, -0.111, 20.064], [10.564, 2.741, 22.072], [8.813, 9.136, 21.65], [7.061, 2.742, 22.073], [1.815, 2.413, 20.26], [1.815, 3.887, 21.649], [8.798, 10.216, 17.887], [3.565, 2.741, 22.074], [7.095, 9.048, 18.267], [3.584, 7.668, 16.65], [7.062, 1.304, 20.549], [10.616, 6.24, 18.406], [5.294, 6.441, 16.508], [8.816, 3.887, 21.649], [5.351, 10.374, 17.956], [10.508, 7.194, 14.819], [5.376, 4.902, 17.952], [10.564, 1.3, 20.548], [5.314, 5.138, 20.063], [7.019, 3.759, 18.052], [4.029, 5.859, 14.473], [1.756, 3.63, 12.81], [4.122, 8.353, 14.43], [7.151, 2.404, 16.24], [7.075, 1.024, 18.371], [9.121, 5.285, 9.929], [1.534, 0.966, 16.308], [8.453, 7.91, 14.046], [8.99, 3.634, 16.307], [0.094, 10.4, 12.035]]}, "run_times": ["melt and quench of 2 cells with the learned potential PET-MAD, 64 runs (154 atoms): 1,735 to 4,875 s each on 4 vCPUs (AMD EPYC, Intel Xeon).", "r²SCAN relaxation, 128 runs (154 atoms): 93 to 988 s each on 16 vCPUs (AMD EPYC, Intel Xeon).", "HSE06 single point, 4 runs (154 atoms): 385 to 633 s each on 16 vCPUs (AMD EPYC, Intel Xeon)."]}